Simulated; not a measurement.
{"formula": "Sc8Fe2Ga", "space_group": "C2/m", "property": "orbital make-up of the electronic states", "method": {"name": "r²SCAN, with Löwdin's projections of the states", "program": "our DFT code", "known_error": "In our tests on 61 crystals, our DFT code and VASP agreed within 0.05 eV on a centre and 1 point on a share nine times in ten, but another choice of orbitals often changes a share by 10 to 60% of itself, and typically moves a centre by 0.1 eV, or by 0.3 for an early metal's d and 0.7 for a metal's p."}, "notes": ["Our DFT code projects the states on free atoms' orbitals, made orthogonal by Löwdin's method, and our own script averages over energy, so counts and shares are approximate.", "A shell's centre is the mean energy of the middle 80% of its filled states, over all its element's atoms, and its marks are the means around their 10% and 90% points. Its count includes its share of the bonds, so a formally empty shell has one too.", "Energies are from the Fermi level, and states are counted down to −12 eV, or −17 for Sc 3d, Ga 4s and Ga 4p. A shell may have gaps between its marks, so its centre is a mean and needn't be a level. Weight in a distant band can pull a mark far out, and the centre too.", "Densities of states are of both spins, and are converged to about 5%, except beside narrow peaks and in dips. Those at the Fermi level are averaged over about 0.1 eV, so beside a steep edge they take in its tail.", "The rest of the states lies in shells that aren't named, such as most elements' outer s, or in no orbital, as between the atoms. Most metals' empty p shells aren't projected on, so their neighbours' counts and shares take in part of that weight.", "The d shell of Sc is wide enough to take in part of the neighbours' states, so its weight in the filled states and at the Fermi level can be too high.", "The remaining notes are on the crystal's structure and ground state.", "r²SCAN puts the magnetic metals Cr, Fe and Co too low in energy beside many of their compounds, so one that has been made can seem unstable, most of all where that element is among its competing phases.", "r²SCAN can give a metal moments that are too large, or that the real one lacks, and can choose the wrong order."], "values": {"filled_shells": {"Sc 3d": {"electrons_per_atom": 1.9, "centre_eV": -1.4, "lower_mark_eV": -2.9, "upper_mark_eV": -0.4}, "Fe 3d": {"electrons_per_atom": 6.9, "centre_eV": -2.02, "lower_mark_eV": -2.8, "upper_mark_eV": -0.8}, "Ga 4s": {"electrons_per_atom": 1.3, "centre_eV": -6.32, "lower_mark_eV": -6.9, "upper_mark_eV": -3.8}, "Ga 4p": {"electrons_per_atom": 3.1, "centre_eV": -1.84, "lower_mark_eV": -3.5, "upper_mark_eV": -0.6}}, "states_at_the_fermi_level_per_eV_per_atom": 0.57, "mean_states_per_eV_per_atom_in_ranges_from_the_fermi_level": {"−1.5 to 0 eV": 1.01, "−0.3 to 0 eV": 0.53, "0 to 0.3 eV": 1.22, "0 to 1.5 eV": 1.34}, "shares_at_the_fermi_level_percent": {"Sc 3d": 70, "Fe 3d": 12, "Ga 4p": 2, "the rest": 16}, "states_at_the_fermi_level_per_eV_per_atom_of_its_element": {"Sc 3d": 0.55, "Fe 3d": 0.38, "Ga 4s": 0.01, "Ga 4p": 0.13}}, "structure": {"cell": {"a": 8.138, "b": 12.235, "c": 4.861, "beta": 105.71}, "sites": [["Sc", "4g", 0, 0.2384, 0], ["Sc", "4i", 0.3786, 0, 0.1923], ["Sc", "8j", 0.1983, 0.1335, 0.5871], ["Fe", "4h", 0, 0.3155, 0.5], ["Ga", "2a", 0, 0, 0]], "relaxed_in": "r²SCAN", "starting_structure": "a calculated one from the Alexandria database"}, "ground_state": {"method": "r²SCAN", "program": "our DFT code", "energy_above_hull_meV_per_atom": 146, "magnetic_order": "antiferromagnetic"}, "notes_on_the_results": {"notes": ["Within 1.5 eV of the Fermi level the density of states, per eV and atom and averaged over about 0.1 eV, is highest (1.71) at +1.15 eV. Within 1.5 eV of the Fermi level it is lowest (0.45) at −0.10 eV."]}, "run_times": {"this_property": ["Our DFT code, r²SCAN single point with density of states (22 atoms, 144 k-points, 700-point k-mesh for the density of states, spin-polarised): 5.9 min on 16 vCPUs (Intel Xeon)."]}}